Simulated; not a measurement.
{"formula": "La2Rh4Ge3Si", "space_group": "P-4m2", "property": "Bader charges", "method": {"name": "r²SCAN, with Bader's analysis of the density", "program": "our DFT code", "known_error": "In our tests on over 100 crystals, our DFT code's and VASP's mean charges of an element differed by 0.01 e in the median, and by about 0.3 e at most, in perchlorates, where our DFT code's match a calculation with all the electrons."}, "notes": ["Sites are numbered by element in the order of the structure's list, and are given only where an element's atoms differ by 0.05 e or more.", "A Bader charge is not an oxidation state: in a salt it's usually smaller, and in an alloy it also counts how the atoms share the space.", "Our own script averages the atoms' charges, and gives any maximum of the density on a bond between two like atoms of a non-metal or metalloid to those atoms.", "Electrons between the atoms, as in an electride, count as an atom's unless the density has a maximum there."], "values": {"mean_charges_e": {"La": 1.6, "Rh": -0.88, "Ge": 0.01, "Si": 0.29}, "charges_of_unlike_sites_e": {"Rh1": -0.63, "Rh2": -0.63, "Rh3": -1.12, "Ge1": 0.08, "Ge2": -0.03}, "mean_basin_volumes_Å3": {"La": 20.5, "Rh": 19.8, "Ge": 16.2, "Si": 14.5}}, "structure": {"cell": {"a": 4.271, "c": 10.064}, "sites": [["La", "2g", 0, 0.5, 0.2574], ["Rh", "1a", 0, 0, 0], ["Rh", "1b", 0.5, 0.5, 0], ["Rh", "2g", 0, 0.5, 0.6221], ["Ge", "1c", 0.5, 0.5, 0.5], ["Ge", "2g", 0, 0.5, 0.8712], ["Si", "1d", 0, 0, 0.5]], "relaxed_in": "r²SCAN", "starting_structure": "a calculated one from the Alexandria database"}, "ground_state": {"method": "r²SCAN", "program": "our DFT code", "energy_above_hull_meV_per_atom": 38, "magnetic_order": "none"}, "run_times": {"this_property": ["Our DFT code, r²SCAN single point with Bader charges (10 atoms, 486 k-points): 29 s on 4 vCPUs (AMD EPYC)."]}}